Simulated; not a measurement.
{"formula": "Sr2CuRh3O8", "space_group": "Cm", "property": "altermagnetism and spin splitting", "method": {"name": "r²SCAN+U (U = 3 eV on Cu)", "program": "dft", "known_error": "Its classing of a given order agreed with a second analysis for all 137 antiferromagnets in our tests, so it is as sure as the calculated order and structure."}, "notes": ["These values belong to the calculated collinear order, which may well not be the real one, and another order would have others.", "The remaining notes are on the crystal's structure and ground state.", "r²SCAN+U can choose the wrong magnetic order, or give one to a crystal that really has none.", "Where Cu is beyond divalent, the gap and the moments can be false: r²SCAN with a U gave both to LaCuO₃, whose films are paramagnetic metals (Wang et al., arXiv:2504.07369, 2025).", "With a U, an order of the d orbitals can distort a crystal far more than it really does."], "caution": "The crystal's structure or ground state is in some doubt; see the notes after the results.", "structure": {"cell": {"a": 10.514, "b": 6.36, "c": 7.056, "beta": 126.29}, "sites": [["Sr", "2a", 0, 0, 0], ["Sr", "2a", 0.3567, 0, 0.0883], ["Cu", "2a", 0.5451, 0, 0.6684], ["Rh", "2a", 0.0055, 0, 0.495], ["Rh", "4b", 0.2559, 0.2522, 0.5013], ["O", "2a", 0.2468, 0, 0.6779], ["O", "2a", 0.2802, 0, 0.3446], ["O", "2a", 0.7303, 0, 0.6644], ["O", "2a", 0.7654, 0, 0.3237], ["O", "4b", 0.0018, 0.2166, 0.7023], ["O", "4b", 0.022, 0.2158, 0.3065]], "relaxed_in": "r²SCAN+U (U = 3 eV on Cu)", "starting_structure": "a calculated one from the Alexandria database"}, "values": {"is_altermagnet": false, "largest_spin_moment_within_a_sphere_μB": 0.53}, "ground_state": {"method": "r²SCAN+U", "program": "dft", "energy_above_hull_meV_per_atom": 83, "magnetic_order": "antiferromagnetic"}, "notes_on_the_results": {"notes": ["In the calculated order, spins are parallel out to 3.34 Å, and opposed in all of the Cu–Rh1 pairs at 4.90 Å and in all at 5.05 Å. An element's sites are numbered as they come in the structure. The real crystal's pattern can be another.", "It isn't an altermagnet, since a translation takes one spin's atoms to the other's, which makes the two spins' bands the same at every k-point. None of the orders that were searched is one.", "The remaining notes are on the crystal's structure and ground state.", "The crystal's relaxation began in space group R3m with 14 atoms in the primitive cell, and didn't keep that symmetry.", "The crystal has moments on Rh, which has no U, and in our tests on such compounds so narrow a gap in r²SCAN+U was typically a seventh of HSE06's.", "The ground state leaves out spin–orbit coupling, which is strong on Rh, and can change or remove the moments, and with them the order and any gap."]}}